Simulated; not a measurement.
{"formula": "CaPtCl6", "space_group": "C2/c", "property": "band gap", "method": {"name": "HSE06, without phonons or spin–orbit coupling, but for the values that name the coupling", "program": "dft", "known_error": "We have no test on such crystals, and in our tests on nine compounds of Pd, Pt or Ir without moments, none an oxide, fluoride or chloride, HSE06 missed the measured gap by 0.3 eV on average, either way."}, "notes": ["If this gap lies between the filled and the empty d levels of Pt, excitations within that shell can absorb light far below it.", "The change that spin–orbit coupling makes to the gap is from HSE06 made self-consistent with it.", "Coordinates of k are in the reciprocal axes of the conventional cell."], "structure": {"cell": {"a": 10.211, "b": 7.514, "c": 9.985, "beta": 89.82}, "sites": [["Ca", "4e", 0, 0.0186, 0.25], ["Pt", "4c", 0.25, 0.25, 0], ["Cl", "8f", 0.0566, 0.3331, 0.1057], ["Cl", "8f", 0.1565, 0.2927, 0.7909], ["Cl", "8f", 0.1701, 0.0406, 0.4988]], "relaxed_in": "r²SCAN+rVV10", "starting_structure": "a calculated one from the Alexandria database"}, "values": {"band_gap_eV": 3.28, "gap_type": "direct", "valence_top_at": "zone-boundary point k = (1, 0, 0)", "conduction_bottom_at": "zone-boundary point k = (1, 0, 0)", "least_direct_gap_eV": 3.28, "band_gap_with_spin_orbit_eV": 3.3, "least_direct_gap_with_spin_orbit_eV": 3.3}, "ground_state": {"method": "r²SCAN+rVV10", "program": "dft", "energy_above_hull_meV_per_atom": 0, "band_gap_eV": 2.2, "band_gap_with_spin_orbit_eV": 2.2, "magnetic_order": "none"}, "run_times": {"this_property": ["HSE06 single point with band energies (16 atoms, 30 k-points, bands at 5 k-points): 22 s on 16 vCPUs (Intel Xeon).", "HSE06 single point (16 atoms, 16 k-points): 16 s on 16 vCPUs (Intel Xeon).", "HSE06+SOC single point (16 atoms, 16 k-points): 68 s on 16 vCPUs (Intel Xeon).", "Together these used 28 vCPU-minutes."]}}